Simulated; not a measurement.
{"formula": "Mg2ZrIn5", "space_group": "I4/mmm", "property": "Bader charges", "method": {"name": "r²SCAN, with Bader's analysis of the density", "program": "our DFT code", "known_error": "In our tests on over 100 crystals, our DFT code's and VASP's mean charges of an element differed by 0.01 e in the median, and by about 0.3 e at most, in perchlorates, where our DFT code's match a calculation with all the electrons."}, "notes": ["Sites are numbered by element in the order of the structure's list, and are given only where an element's atoms differ by 0.05 e or more.", "A Bader charge is not an oxidation state: in a salt it's usually smaller, and in an alloy it also counts how the atoms share the space.", "Our own script averages the atoms' charges, and gives any maximum of the density on a bond between two like atoms of a non-metal or metalloid to those atoms.", "Electrons between the atoms, as in an electride, count as an atom's unless the density has a maximum there."], "values": {"mean_charges_e": {"Mg": 1.31, "Zr": 1.18, "In": -0.76}, "charges_of_unlike_sites_e": {"In1": -0.22, "In2": -0.9}, "mean_basin_volumes_Å3": {"Mg": 9.2, "Zr": 18.4, "In": 29.6}}, "structure": {"cell": {"a": 7.634, "c": 6.334}, "sites": [["Mg", "4c", 0, 0.5, 0], ["Zr", "2a", 0, 0, 0], ["In", "2b", 0, 0, 0.5], ["In", "8f", 0.25, 0.25, 0.25]], "relaxed_in": "r²SCAN", "starting_structure": "a calculated one from the Alexandria database"}, "ground_state": {"method": "r²SCAN", "program": "our DFT code", "energy_above_hull_meV_per_atom": 95, "magnetic_order": "none"}, "run_times": {"this_property": ["Our DFT code, r²SCAN single point with Bader charges (8 atoms, 8×8×8 k-mesh): 15 s on 4 vCPUs (AMD EPYC)."]}}